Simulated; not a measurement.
{"series": "Sharp joins of Ru and RuAl", "what_changes": "their faces or their orientation, and with those the strains of the match", "about": "These values are gathered from the members' own records, and the series may have further members that aren't given here. A pair of members is compared in the methods that have both. The methods disagree on it if two put it in opposite orders, each by more than any stated margin, and it's otherwise too close to tell if one is within that margin. Signs are counted likewise. A percentage is null where the mean size is within the margin. Agreement between methods doesn't show that they're right.", "quantities": [{"quantity": "the specific resistance at 300 K, in fΩ m²", "methods_and_checks": ["Landauer transmission at zero bias between perfect leads, by plane-wave DFT, with every method on one structure. The value is 1/G − (1/G₁ + 1/G₂)/2, where G₁ and G₂ are the ballistic conductances of the two leads alone. This method missed its lab check. On sharp joins of 27 pairs of elemental metals, the main method differed from the resistances measured in cold, mostly sputtered multilayers by a factor of 1.8 on average, with 16 too high, and several off by over threefold. A magnet counted by a quarter of the sum of its two spins' resistances. Without the 4 pairs that mix most in those samples the mean factor was 1.6. Where two pairs' measurements differ by over 75%, it ordered them rightly 83% of the time. Through a layer of h-BN it was many orders of magnitude under the one measurement, whose transferred sheet may not have been in clean contact. We found no usable measurement for a conducting liner, a residue or a compound's join."], "members": [{"member": "Ru(0001) | RuAl(110)", "note": "10:5 cells of Ru:RuAl, with their closest rows 0° apart and strains of up to 2.5%.", "r²SCAN": 1.15, "PBEsol": 1.1, "LAK": 1.2}, {"member": "Ru(0001) | RuAl(110), in a second orientation", "note": "15:8 cells of Ru:RuAl, with their closest rows 0° apart and strains of up to 2.0%.", "r²SCAN": 1.14, "PBEsol": 1.07, "LAK": 1.21}], "agreement": {"margin": 0.02, "all methods": {"on_each_member's_sign": {"agree": 2, "disagree": 0}, "on_each_pair's_order": {"agree": 0, "disagree": 0, "too_close_to_tell": 1}}, "PBEsol against r²SCAN": {"on_each_member's_sign": {"agree": 2, "disagree": 0}, "on_each_pair's_order": {"agree": 0, "disagree": 0, "too_close_to_tell": 1}, "mean_difference": -0.06, "mean_absolute_difference_as_percent_of_the_mean_size": 5.2, "mean_absolute_difference_in_changes_between_members_as_percent_of_their_mean_size": null}, "LAK against r²SCAN": {"on_each_member's_sign": {"agree": 2, "disagree": 0}, "on_each_pair's_order": {"agree": 0, "disagree": 0, "too_close_to_tell": 1}, "mean_difference": 0.06, "mean_absolute_difference_as_percent_of_the_mean_size": 5.2, "mean_absolute_difference_in_changes_between_members_as_percent_of_their_mean_size": null}}}, {"quantity": "the work of adhesion (the least, where several interfaces were parted), in J/m²", "methods_and_checks": ["Plane-wave DFT, at 0 K, with the other methods as single points. Works of adhesion missed our lab check, on 12 similar pairs, nearly all with Cu. Clean cells at 0 K differed from the measurements, most of which were made hot, by 99% of their size on average (10 too high)."], "members": [{"member": "Ru(0001) | RuAl(110)", "note": "10:5 cells of Ru:RuAl, with their closest rows 0° apart and strains of up to 2.5%.", "r²SCAN": 4.64, "PBEsol": 4.91, "RPBE": 3.9}, {"member": "Ru(0001) | RuAl(110), in a second orientation", "note": "15:8 cells of Ru:RuAl, with their closest rows 0° apart and strains of up to 2.0%.", "r²SCAN": 4.7, "PBEsol": 4.97, "RPBE": 3.95}], "agreement": {"margin": 0.05, "all methods": {"on_each_member's_sign": {"agree": 2, "disagree": 0}, "on_each_pair's_order": {"agree": 0, "disagree": 0, "too_close_to_tell": 1}}, "PBEsol against r²SCAN": {"on_each_member's_sign": {"agree": 2, "disagree": 0}, "on_each_pair's_order": {"agree": 1, "disagree": 0}, "mean_difference": 0.27, "mean_absolute_difference_as_percent_of_the_mean_size": 5.8, "mean_absolute_difference_in_changes_between_members_as_percent_of_their_mean_size": 0.0}, "RPBE against r²SCAN": {"on_each_member's_sign": {"agree": 2, "disagree": 0}, "on_each_pair's_order": {"agree": 0, "disagree": 0, "too_close_to_tell": 1}, "mean_difference": -0.745, "mean_absolute_difference_as_percent_of_the_mean_size": 16.0, "mean_absolute_difference_in_changes_between_members_as_percent_of_their_mean_size": 16.7}}}]}